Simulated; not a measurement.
{"formula": "La6Co3Ag", "space_group": "P2_1/m", "property": "plasma frequency and Fermi velocity", "method": {"name": "r²SCAN", "program": "The DFT code and BoltzTraP2 26.3.1", "known_error": "In our tests on 28 metals, its plasma frequencies missed the measured ones by 13% in the median and were mostly too high, most of all in the magnets Fe and FeSn, at 1.7 and 2.6 times the measured."}, "notes": ["BoltzTraP2 interpolated the bands from 6154 irreducible k-points. The sums over the Fermi surface are at 300 K, without spin–orbit coupling. The plasma frequency is Drude's, unscreened. All electrons are taken to have one mean free path λ, which isn't calculated. Correlations that make electrons heavier are left out.", "The remaining notes are on the crystal's structure and ground state.", "r²SCAN puts the magnetic metals Cr, Fe and Co too low in energy beside many of their compounds, so one that has been made can seem unstable, most of all where that element is among its competing phases."], "structure": {"cell": {"a": 12.019, "b": 4.02, "c": 12.519, "beta": 112.19}, "sites": [["La", "2e", 0.0434, 0.25, 0.3716], ["La", "2e", 0.2532, 0.25, 0.7992], ["La", "2e", 0.4214, 0.25, 0.5767], ["La", "2e", 0.4322, 0.25, 0.0999], ["La", "2e", 0.7392, 0.25, 0.7356], ["La", "2e", 0.914, 0.25, 0.0638], ["Co", "2e", 0.0001, 0.25, 0.7862], ["Co", "2e", 0.4086, 0.25, 0.3371], ["Co", "2e", 0.6686, 0.25, 0.0452], ["Ag", "2e", 0.7935, 0.25, 0.4253]], "relaxed_in": "r²SCAN", "starting_structure": "a calculated one from the Alexandria database"}, "values": {"plasma_frequency_eV": 1.64, "rms_fermi_velocity_1e5_m_per_s": 2.07, "resistivity_times_mean_free_path_1e-16_ohm_m2": 41.7, "lowest_plasma_frequency_eV": 1.27, "highest_plasma_frequency_eV": 2.0, "resistivity_times_mean_free_path_along_best_axis_1e-16_ohm_m2": 30.3, "resistivity_times_mean_free_path_along_worst_axis_1e-16_ohm_m2": 62.4}, "ground_state": {"method": "r²SCAN", "program": "dft", "energy_above_hull_meV_per_atom": 98, "magnetic_order": "none"}, "notes_on_the_results": {"notes": ["The plasma frequency is 2.00 eV along b, 1.56 at 13° from [101] and 1.27 at 10° from [10−1], with a root mean square of 1.64. On their own k-mesh, these sums have 0.67 states per eV and atom at the Fermi level.", "The resistivity times λ is 30.3 × 10⁻¹⁶ Ω m² along b, 43.6 at 20° from the normal to the bc plane and 62.4 at 20° from c, with a harmonic mean of 41.7."]}, "run_times": {"this_property": ["r²SCAN single point with band energies, 20 runs (20 atoms, 90 k-points): from 20 s (bands at 44 k-points) to 4.6 min (bands at 769 k-points) on 16 vCPUs, summing to 42 min.", "BoltzTraP2, band interpolation and Boltzmann transport, 5 runs (20 atoms, 11 bands): from 4 s (44 irreducible k-points) to 31 s (2,136 irreducible k-points) on 4 vCPUs (AMD EPYC), summing to 49 s.", "BoltzTraP2, band interpolation and Boltzmann transport (20 atoms, 11 bands, 6,154 irreducible k-points): 91 s on 32 vCPUs (Intel Xeon).", "Together these used 12 vCPU-hours."]}}